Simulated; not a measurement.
{"formula": "CuCrO2", "space_group": "R-3m", "property": "a first look at the phonon spectrum and its stability", "method": {"name": "harmonic phonons in a learned potential, starting from the crystal as relaxed in r²SCAN+U (U = 1 eV on Cr)", "program": "the learned potential PET-OMat", "settings": {"potential": "PET-OMat"}, "run_in": "PET-OMat", "by_quantity": ["standard entropy: PET-OMat, harmonic, on a structure that the potential relaxed and DFT didn't, at 298 K", "heat capacity: PET-OMat, harmonic, at constant volume, on a structure that the potential relaxed and DFT didn't, at 298 K", "highest phonon at Γ without LO–TO splitting: PET-OMat, harmonic, on a structure that the potential relaxed and DFT didn't"], "in_general": "The potential, and not DFT, relaxes the crystal. Force constants come from moving each atom in a supercell. A potential has no electric fields or spins, so the LO–TO splitting is missing. In PET-MAD, 14 of 217 non-magnetic crystals known at room temperature have imaginary modes, and nine in ten of the stable ones' entropies lie within 8% of measured ones (CRC Handbook; Robie and Hemingway, 1995). The potential gives the forces, and no DFT is run. Our own scripts relax the crystal, and find the force constants and frequencies at the calculated wavevectors. phonopy interpolates, and the scripts sum over its modes."}, "notes": ["Dispersion: every mode's frequency in cm⁻¹ along three lines from Γ, in the reciprocal axes of the conventional cell, up to the wave that doubles the primitive cell. A point with * is interpolated."], "values": {"has_no_imaginary_phonon_by_a_learned_potential": true, "lowest_optical_phonon_at_Γ_(negative_if_imaginary)_by_a_learned_potential_in_cm⁻¹": 131, "highest_phonon_at_Γ_without_the_LO_shift_by_a_learned_potential_in_cm⁻¹": 672, "lowest_phonon_among_the_waves_that_double_the_cell_(negative_if_imaginary)_by_a_learned_potential_in_cm⁻¹": 38, "most_imaginary_phonon_(negative_or_0_if_there_is_none)_by_a_learned_potential_in_cm⁻¹": 0, "top_of_the_phonon_spectrum_by_a_learned_potential_in_cm⁻¹": 715, "mean_phonon_frequency_by_a_learned_potential_in_cm⁻¹": 363, "ratio_of_the_lowest_phonon_gap's_upper_edge_to_its_lower_(1_if_there_is_no_gap)_by_a_learned_potential": 1.04, "zero-point_energy_by_a_learned_potential_in_meV_per_atom": 67.5, "vibrational_entropy_at_298_K_by_a_learned_potential_in_J/(K·mol_of_atoms)": 20.1, "harmonic_heat_capacity_at_298_K_by_a_learned_potential_in_J/(K·mol_of_atoms)": 18.8}, "structure": {"cell": {"a": 2.972, "c": 17.095}, "sites": [["Cu", "3a", 0, 0, 0], ["Cr", "3b", 0, 0, 0.5], ["O", "6c", 0, 0, 0.1074]], "relaxed_in": "r²SCAN+U (U = 1 eV on Cr)", "starting_structure": "a measured one from the Crystallography Open Database"}, "notes_on_the_results": {"notes": ["Harmonic phonons in the learned potential PET-OMat, which learned PBE, from moving each atom in a supercell at least 12 Å across. The potential itself relaxed the crystal, to 11.48 Å³ per atom, and every value here is for that structure, which DFT didn't relax. The potential has no electric fields, so a polar insulator's LO–TO splitting is missing, and the top of its spectrum may be too low. PET-OMat learned the oxides and fluorides of Cr with a Hubbard U. PET-OMat takes no spins as input, and learned mostly from parallel ones.", "Stability: no mode is imaginary at the wavevectors that were calculated, and the interpolation finds none between them, though it can miss a weak instability to a uniform strain.", "At Γ the optical modes are at 131 (×2), 368, 430 (×2), 489 (×2), 661 and 672 cm⁻¹. The whole spectrum's top is 715 cm⁻¹.", "On the zone's boundary, where a wave doubles the cell, the lowest mode at each point is 38 cm⁻¹ at q = (0, 1/2, 1), 40 cm⁻¹ at q = (0, 0, 3/2) and 60 cm⁻¹ at q = (1/2, 0, 1/2). The softest has 95% of its kinetic energy on Cu, and moves the atoms mostly perpendicular to c. Cu moves furthest. Here q is in the reciprocal axes of the conventional cell.", "Branches, with each element's share of their kinetic energy: 10 from 0 to 581 cm⁻¹ (42% O, 29% Cr, 29% Cu); 2 from 605 to 715 cm⁻¹ (90% O). The gap between them is 24 cm⁻¹ wide, and the frequency of its upper edge is 1.04 times that of its lower edge.", "The mean frequency is 363 cm⁻¹. By element it is 151 for Cu, 316 for Cr and 493 for O. At 298 K the root-mean-square displacement along one axis, averaged over all directions, is 0.128 Å for Cu, 0.071 Å for Cr and 0.080 Å for O.", "The zero-point energy is 67.5 meV per atom, and the vibrational free energy, with it, is 38 meV per atom at 298 K, −50 at 600 K and −222 at 1000 K. At 298 K the entropy is 20.1 and the heat capacity at constant volume 18.8 J/(K·mol of atoms), which is 75% of 3R. These leave out anharmonicity, thermal expansion and any part of the electrons or spins.", "Along (ζ, 0, 0), ζ = 0: 0 (×3), 131 (×2), 368, 430 (×2), 489 (×2), 661, 672; ζ = 3/8*: 68, 91, 147, 228, 291, 364, 435, 454, 472, 565, 634, 647; ζ = 3/4: 76, 95, 162, 177, 253, 299, 454, 454, 463, 555, 636, 683; ζ = 9/8*: 71, 85, 120, 139, 180, 304, 440, 449, 478, 515, 662, 699; ζ = 3/2: 38, 94, 190, 250, 272, 412, 426, 487, 487, 498, 607, 665.", "Along (ζ, ζ, 0), ζ = 0: as above; ζ = 1/6*: 79, 83, 102, 209, 293, 317, 440, 447, 484, 576, 639, 647; ζ = 1/4: 72, 79, 169, 266, 294, 373, 431, 462, 482, 544, 629, 638; ζ = 1/3*: 65, 77, 213, 235, 356, 359, 422, 473, 479, 528, 612, 647; ζ = 1/2: 38, 94, 190, 250, 272, 412, 426, 487, 487, 498, 607, 665.", "Along (0, 0, ζ), ζ = 0: as above; ζ = 3/8*: 12 (×2), 68, 128 (×2), 358, 432 (×2), 487 (×2), 663, 680; ζ = 3/4*: 25 (×2), 117 (×2), 132, 331, 438 (×2), 482 (×2), 672, 696; ζ = 9/8*: 35 (×2), 105 (×2), 191, 292, 445 (×2), 476 (×2), 681, 710; ζ = 3/2: 40 (×2), 99 (×2), 237, 253, 448 (×2), 473 (×2), 686, 715."]}, "run_times": {"this_calculation": ["The learned potential PET-OMat, relaxation, and finite-displacement phonons in a supercell (128 atoms, 24 displacements): 16 s on 4 vCPUs (Intel Xeon).", "phonopy, phonon spectrum and thermal properties from given force constants (4 atoms): 1 s on 4 vCPUs (AMD EPYC).", "phonopy, phonon dispersion from given force constants (4 atoms): 1 s on 4 vCPUs (AMD EPYC).", "Together these used 72 vCPU-seconds."]}}